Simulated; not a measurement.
{"formula": "NiCu4Zn4", "space_group": "I4/mmm", "property": "orbital make-up of the electronic states", "method": {"name": "r²SCAN, with Löwdin's projections of the states", "program": "our DFT code", "known_error": "In our tests on 61 crystals, our DFT code and VASP agreed within 0.05 eV on a centre and 1 point on a share nine times in ten, but another choice of orbitals often changes a share by 10 to 60% of itself, and typically moves a centre by 0.1 eV, or by 0.3 for an early metal's d and 0.7 for a metal's p."}, "notes": ["Our DFT code projects the states on free atoms' orbitals, made orthogonal by Löwdin's method, and our own script averages over energy, so counts and shares are approximate.", "A shell's centre is the mean energy of the middle 80% of its filled states, over all its element's atoms, and its marks are the means around their 10% and 90% points. Its count includes its share of the bonds, so a formally empty shell has one too.", "In our tests against measurement (in arXiv:1505.05245 and arXiv:2007.11150), r²SCAN put the d states of Zn and Cd 1.6 to 3.2 eV too high.", "Energies are from the Fermi level, and states are counted down to −12 eV, or −17 for Zn 3d. A shell may have gaps between its marks, so its centre is a mean and needn't be a level. Weight in a distant band can pull a mark far out, and the centre too.", "Densities of states are of both spins, and are converged to about 5%, except beside narrow peaks and in dips. Those at the Fermi level are averaged over about 0.1 eV, so beside a steep edge they take in its tail."], "caution": "Some of these results are doubtful; see the notes after them.", "structure": {"cell": {"a": 7.668, "c": 3.747}, "sites": [["Ni", "2a", 0, 0, 0], ["Cu", "8h", 0.3355, 0.3355, 0], ["Zn", "8i", 0.3213, 0, 0]], "relaxed_in": "r²SCAN", "starting_structure": "a calculated one from the Alexandria database"}, "values": {"filled_shells": {"Ni 3d": {"electrons_per_atom": 9.1, "centre_eV": -1.6, "lower_mark_eV": -3.5, "upper_mark_eV": -0.7}, "Cu 3d": {"electrons_per_atom": 9.8, "centre_eV": -3.32, "lower_mark_eV": -4.5, "upper_mark_eV": -2.2}, "Zn 3d": {"electrons_per_atom": 10.0, "centre_eV": -7.79, "lower_mark_eV": -8.3, "upper_mark_eV": -7.2}}, "states_at_the_fermi_level_per_eV_per_atom": 0.34, "mean_states_per_eV_per_atom_in_ranges_from_the_fermi_level": {"−1.5 to 0 eV": 0.64, "−0.3 to 0 eV": 0.38, "0 to 0.3 eV": 0.32, "0 to 1.5 eV": 0.26}, "shares_at_the_fermi_level_percent": {"Ni 3d": 24, "Cu 3d": 12, "Zn 3d": 1, "the rest": 62}, "states_at_the_fermi_level_per_eV_per_atom_of_its_element": {"Ni 3d": 0.74, "Cu 3d": 0.095, "Zn 3d": 0.008}}, "ground_state": {"method": "r²SCAN", "program": "our DFT code", "energy_above_hull_meV_per_atom": 43, "magnetic_order": "none"}, "notes_on_the_results": {"notes": ["Within 1.5 eV of the Fermi level the density of states, per eV and atom and averaged over about 0.1 eV, is highest (1.37) at −1.35 eV. It stays above half of that from −1.88 to −1.02 eV, which reaches beyond those 1.5 eV. Within 1.5 eV of the Fermi level it is lowest (0.20) at the upper end of that range.", "The rest of the states lies in shells that aren't named, such as most elements' outer s, or in no orbital, as between the atoms. At the Fermi level it is so large that the named shells are a poor description. Most metals' empty p shells aren't projected on, so their neighbours' counts and shares take in part of that weight.", "The remaining notes are on the crystal's structure and ground state.", "Another structure of this formula, one from Alexandria in space group I4/mmm too but with its atoms arranged differently, lies 10 meV per atom below the crystal."]}, "run_times": {"this_property": ["Our DFT code, r²SCAN single point with density of states (9 atoms, 11×11×11 k-mesh, 20×20×20 k-mesh for the density of states): 20 s on 16 vCPUs (AMD EPYC)."]}}